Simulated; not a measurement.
{"subject": "Diffusion of one Rh adatom on bare tetragonal W₂N(001), of the β-Mo₂N type", "series": ["Adatoms on bare tetragonal W₂N(001), of the β-Mo₂N type, in which the adatom changes", "Rh adatoms on bare faces of compounds and semiconductors, in which the substrate changes"], "substrate": "The cell has W₆₄N₃₂ and one adatom, in 12.10 × 12.10 Å at 90°, and is 21.8 Å high. The slab was cut from the bulk crystal, with 4 atomic layers. The lowest 2 are held at the bulk's places. The best arrangements from annealing with the learned potential PET-MAD-S were at most 0.01 eV lower in DFT. Its lattice constants are r²SCAN+rVV10's. This ordered crystal is a model of the cubic phase, whose N atoms are disordered. So a structure in which the slab's atoms have moved far can count some of that gain as binding. The clean slab was relaxed in each semilocal method, also from one random shake, which found nothing lower by over 0.02 eV.", "method": {"rev-vdW-DF2": "Plane-wave PAW in the DFT code, with a cutoff of 510 eV (the middle of a smooth one), 3 × 3 k-points centred on Γ, Gaussian smearing of 0.15 eV extrapolated to zero, and a dipole correction. Sites and saddles were run without spin, unless a test of each found a lower magnetic state. Each site and saddle is converged to 0.03 eV/Å on DFT's own forces, and each saddle's DFT curvature along its path is negative or nearly zero, unless a doubt says otherwise. Forces had an SCF tolerance of 1e-6 eV an atom, which is looser than the default. Each energy had the default, and the program's search for lower electronic states. In a magnetic slab that search keeps the order of the slab's moments.", "r²SCAN+rVV10": "Converged in the same way in the same cell, with a cutoff of 510 eV. rev-vdW-DF2's points didn't give its barriers, so it had a search of its own, from those paths.", "RPBE": "Converged in the same way in the same cell, with a cutoff of 510 eV. Its points began at rev-vdW-DF2's, and it had no search of its own for other sites or paths.", "search": "The learned potential PET-MAD-S v1.6.0 and then PET-OMAD-S v1.0.0, corrected to this case's 38 rev-vdW-DF2 points, proposed the structures. From 9 unlike places it found 2 sites and traced 3 paths between sites. Exchange with the surface's atoms isn't covered. Every energy here is DFT's, but which sites a saddle joins, and the stability of each point in other directions, rest on that corrected potential.", "left_out": "The energies have no zero-point or thermal part, and no spin–orbit coupling. The cell is neutral, and the surface has no defects but those named."}, "known_errors": ["Against 87 measured barriers on flat faces, mostly of metals, r²SCAN+rVV10's median error is 26% (0.08 eV), more often too high than too low, which misses our mark of 20%. Between cases that share an adatom or a substrate and differ by over 0.1 eV, it has the right order in 169 of 186 pairs, with a mean error of 47% of the mean difference. The measurements have errors too, and those of different laboratories sometimes differ severalfold. Only 9 of them aren't on metals (Ge(001), Si(001), TiO2(110), graphene), and there the median error is 31% (0.09 eV), or 26% in PBEsol.", "Against 26 measured adsorption energies of metal atoms, nearly all on metals, r²SCAN+rVV10's median error is 26% (0.53 eV; always guessing the measured median gives 15%), and it binds too strongly in 21. That misses our mark of 10%.", "A harder search from other starts, begun on another potential, was made for 19 random cases of this sort (4 slower ones, on the less symmetric faces above all, had not ended, and may do worse). It changed 1 of 18 barriers by over 0.03 eV (+0.12 eV), and 3 more had a value in only one of the searches. Rearranged structures are only met by chance, and it met one over 0.1 eV below the usual search's lowest in 4 of those cases. In one its lowest site was 0.1 eV (3%) lower.", "Thicker or wider slabs of this sort weren't tried with an adatom."], "meanings": "An adsorption energy is from the clean slab and the free atom, and is negative where the atom binds. A barrier for hopping is the highest saddle on the lowest route that was found from the adatom's lowest site to a copy of it, less that site's energy. A structure counts as rearranged, and not as a site, if an atom of the slab has left its place, or if the adatom lies over 2 Å below where it would touch the slab from above (by covalent radii).", "doubts": ["Some of these results are doubtful; see the notes after them."], "energies_eV": {"barrier for hopping, in the easiest direction": {"rev-vdW-DF2": 1.193, "r²SCAN+rVV10": 1.11, "RPBE": 1.242}, "barrier for hopping, in any other direction": {"rev-vdW-DF2": 1.256, "r²SCAN+rVV10": 1.152, "RPBE": 1.306}, "adsorption energy": {"rev-vdW-DF2": -6.084, "r²SCAN+rVV10": -5.7, "RPBE": -5.12}}, "agreement_between_methods": ["The barrier for hopping spans 0.132 eV among these 3 methods, or 11% of their mean size.", "The adsorption energy spans 0.964 eV among these 3 methods, or 17% of their mean size.", "They agree on the sign of each energy that more than one of them gives."], "rates_per_second": {"about": "At 25, 100, 250 and 400 °C, for crossing one copy of that saddle from the site that its barrier counts from, by transition-state theory with no tunnelling or recrossing. Every method takes rev-vdW-DF2's prefactors, which treat the adatom alone, on a held slab, as a quantum harmonic oscillator. The prefactors haven't been checked against measurements, and an error of 0.1 eV in a barrier changes a rate 49-fold at 25 °C and 5.6-fold at 400 °C.", "hopping, in the easiest direction": {"prefactor": "9.8e11, 9.9e11, 1.0e12, 1.0e12 (from vibrations of 1.9, 2.9 and 5.1 THz at the site, and 4.3 and 6.5 THz across the saddle)", "rev-vdW-DF2": "6.7e-9, 7.6e-5, 3.2e0, 1.2e3", "r²SCAN+rVV10": "1.7e-7, 1.0e-3, 2.0e1, 4.9e3", "RPBE": "9.9e-10, 1.7e-5, 1.1e0, 5.0e2", "fastest_over_slowest": "1.7e2, 61, 19, 9.7"}, "hopping, in any other direction": {"prefactor": "1.0e12, 1.0e12, 1.0e12, 1.0e12 (from vibrations of 1.9, 2.9 and 5.1 THz at the site, and 4.2 and 6.5 THz across the saddle)", "rev-vdW-DF2": "6.0e-10, 1.1e-5, 8.2e-1, 4.1e2", "r²SCAN+rVV10": "3.4e-8, 2.8e-4, 8.2e0, 2.5e3", "RPBE": "8.5e-11, 2.4e-6, 2.7e-1, 1.7e2", "fastest_over_slowest": "4.0e2, 1.2e2, 30, 14"}}, "routes_in_rev-vdW-DF2": {"barrier for hopping, in the easiest direction": "On the corrected potential the route has 3 moves, of 2.0, 1.4 and 2.0 Å, and advances by (3.0, -3.0) Å.", "barrier for hopping, in any other direction": "On the corrected potential the route has 3 moves, of 2.0, 1.5 and 2.0 Å, and advances by (3.0, 3.0) Å."}, "sites_and_saddles_in_rev-vdW-DF2": {"lowest site": {"nearest_neighbours_A": "2 W at 2.63, 2 W at 2.72", "height_over_the_clean_slab's_outermost_atom_A": 1.43, "most_displaced_atom_of_the_slab": "W, by 0.11 Å", "adatom's_Bader_charge_e": -0.59, "adatom's_Hirshfeld_moment_muB": 0.0, "change_in_the_work_function_eV": -0.01, "atoms_around_the_adatom_A": "Rh 0.00 0.00 0.00; W -1.44 1.44 -1.66; W 1.44 -1.44 -1.66; W -1.47 -1.47 -1.75; W 1.47 1.47 -1.75; N -3.06 0.00 -1.47; N 0.00 -3.06 -1.47; N 0.00 3.06 -1.47; N 3.06 0.00 -1.47; W 0.00 0.00 -3.50"}, "saddle of the hop in the easiest direction": {"energy_over_the_lowest_site_eV": 1.193, "nearest_neighbours_A": "1 N at 1.98, 1 W at 2.36", "height_over_the_clean_slab's_outermost_atom_A": 1.51, "most_displaced_atom_of_the_slab": "N, by 0.32 Å", "adatom's_Bader_charge_e": -0.3, "adatom's_Hirshfeld_moment_muB": 0.0, "change_in_the_work_function_eV": -0.02, "adatom's_rough_share_of_the_motion_along_the_path": 0.89, "atoms_around_the_adatom_A": "Rh 0.00 0.00 0.00; N 0.78 0.79 -1.64; W -1.15 -1.15 -1.71; W 2.09 -0.87 -1.85; W -0.88 2.09 -1.85; W 2.25 2.26 -1.77; W 0.58 0.58 -3.75; N -2.56 -2.56 -1.48; N -0.94 -0.94 -3.77"}, "saddle of the hop in another direction": {"energy_over_the_lowest_site_eV": 1.256, "nearest_neighbours_A": "1 N at 1.99, 1 W at 2.35", "height_over_the_clean_slab's_outermost_atom_A": 1.48, "most_displaced_atom_of_the_slab": "N, by 0.35 Å", "adatom's_Bader_charge_e": -0.29, "adatom's_Hirshfeld_moment_muB": 0.0, "change_in_the_work_function_eV": -0.04, "adatom's_rough_share_of_the_motion_along_the_path": 0.9, "atoms_around_the_adatom_A": "Rh 0.00 0.00 0.00; N -0.86 0.86 -1.57; W 1.05 -1.05 -1.83; W 0.91 2.20 -1.70; W -2.20 -0.91 -1.70; W -2.25 2.25 -1.87; W -0.60 0.60 -3.67; N 2.48 -2.48 -1.51"}, "other site 1": {"energy_over_the_lowest_site_eV": 1.134, "nearest_neighbours_A": "1 N at 2.02, 1 W at 2.44, 1 W at 2.49", "height_over_the_clean_slab's_outermost_atom_A": 1.52, "most_displaced_atom_of_the_slab": "N, by 0.35 Å", "adatom's_Bader_charge_e": -0.31, "adatom's_Hirshfeld_moment_muB": 0.0, "change_in_the_work_function_eV": -0.06, "atoms_around_the_adatom_A": "Rh 0.00 0.00 0.00; N -1.38 -0.05 -1.48; W 0.68 1.59 -1.72; W 0.55 -1.59 -1.84; W -2.62 1.50 -1.87; W -2.65 -1.63 -1.78; W -1.03 -0.06 -3.66; N 2.01 -3.08 -1.55; N 2.06 3.07 -1.50; W 1.99 -0.03 -3.54; N 0.47 1.48 -3.78"}}, "in_the_other_searches": {"r²SCAN+rVV10": {"lowest site": {"nearest_neighbours_A": "2 W at 2.62, 2 W at 2.72", "size_of_the_adatom's_moment_muB": 0.08}, "saddle of the easiest hop": {"nearest_neighbours_A": "1 N at 2.27, 1 W at 2.41, 1 W at 2.45", "size_of_the_adatom's_moment_muB": 0.0}}}, "clean_surface": {"work_function_eV": {"rev-vdW-DF2": 4.22, "r²SCAN+rVV10": 3.87, "RPBE": 3.7}, "top_layer's_d_band_centre_from_the_Fermi_level_eV": {"rev-vdW-DF2": {"W": -0.22}}, "largest_Hirshfeld_moment_of_an_atom_muB": {"rev-vdW-DF2": 0.0, "r²SCAN+rVV10": 0.42, "RPBE": 0.0}}, "free_atom": {"moment_muB": {"rev-vdW-DF2": 3.0, "r²SCAN+rVV10": 3.0, "RPBE": 3.0}}, "notes_on_the_results": {"doubts": ["In r²SCAN+rVV10 another search's lowest site relaxed into a rearranged structure, 0.44 eV under its own. So its barriers are those of a metastable adatom.", "In RPBE another search's lowest site relaxed into a rearranged structure, 0.07 eV under its own. So its barriers are those of a metastable adatom.", "The clean slab is magnetic in r²SCAN+rVV10 (up to 0.42 μB on an atom), but not in rev-vdW-DF2 and RPBE. That magnetism may be an error of the functional, which its values then carry."]}, "run_times": ["r²SCAN+rVV10 relaxation of a clean slab (96 atoms): 4,241 s on 16 vCPUs (AMD EPYC).", "rev-vdW-DF2 relaxation of a clean slab, 2 runs (96 atoms): 83 to 609 s each on 16 vCPUs (AMD EPYC).", "search for sites and paths on the learned potential PET-MAD-S v1.6.0 (97 atoms): 325 s on 8 vCPUs (AMD EPYC).", "rev-vdW-DF2 single points that steer the search in the DFT code, 5 runs (97 atoms): 140 to 618 s each on 16 vCPUs (AMD EPYC, Intel Xeon).", "search for sites and paths on the learned potential PET-OMAD-S v1.0.0, corrected to the DFT points so far, 8 runs (97 atoms): 162 to 392 s each on 8 vCPUs (AMD EPYC, Intel Xeon).", "rev-vdW-DF2 points that settle a minimum, and its search for lower states, in the DFT code, 4 runs (97 atoms): 756 to 934 s each on 16 vCPUs (AMD EPYC, Intel Xeon, Intel Xeon 6975P-C).", "rev-vdW-DF2 points that settle a saddle, and its search for lower states, in the DFT code, 3 runs (97 atoms): 918 to 1,428 s each on 16 vCPUs (Intel Xeon).", "rev-vdW-DF2 single point of a clean slab, with the search for lower states, in the DFT code (96 atoms): 494 s on 16 vCPUs (AMD EPYC).", "rev-vdW-DF2 states of a free atom in the DFT code (1 atoms): 38 s on 8 vCPUs (AMD EPYC).", "rev-vdW-DF2 single points for the adatom's vibrations in the DFT code, 3 runs (97 atoms): 423 to 892 s each on 16 vCPUs (AMD EPYC 9755, Intel Xeon).", "r²SCAN+rVV10 single point of a clean slab, with the search for lower states, in the DFT code (96 atoms): 2,862 s on 16 vCPUs (AMD EPYC).", "r²SCAN+rVV10 states of a free atom in the DFT code (1 atoms): 51 s on 8 vCPUs (AMD EPYC).", "r²SCAN+rVV10 points that settle a minimum, and its search for lower states, in the DFT code (97 atoms): 3,023 s on 32 vCPUs (AMD EPYC 9755).", "r²SCAN+rVV10 points that settle a saddle, and its search for lower states, in the DFT code, 3 runs (97 atoms): 3,303 to 3,998 s each on 32 vCPUs (AMD EPYC 9755, Intel Xeon).", "r²SCAN+rVV10 single points that steer the search in the DFT code, 2 runs (97 atoms): 1,747 to 1,749 s each on 16 vCPUs (AMD EPYC).", "r²SCAN+rVV10 points that settle a minimum, and its search for lower states, in the DFT code (97 atoms): 4,571 s on 16 vCPUs (Intel Xeon).", "r²SCAN+rVV10 points that settle a saddle, and its search for lower states, in the DFT code (97 atoms): 159 s on one H100.", "RPBE relaxation of a clean slab, 2 runs (96 atoms): 103 to 472 s each on 16 vCPUs (AMD EPYC).", "RPBE single point of a clean slab, with the search for lower states, in the DFT code (96 atoms): 574 s on 16 vCPUs (AMD EPYC).", "RPBE states of a free atom in the DFT code (1 atoms): 24 s on 8 vCPUs (AMD EPYC).", "RPBE points that settle a minimum, and its search for lower states, in the DFT code (97 atoms): 853 s on 16 vCPUs (Intel Xeon).", "RPBE points that settle a saddle, and its search for lower states, in the DFT code, 3 runs (97 atoms): 292 to 1,421 s each on 16 vCPUs (AMD EPYC, Intel Xeon).", "r²SCAN+rVV10 points that settle a minimum, and its search for lower states, in the DFT code (97 atoms): 175 s on one H100.", "RPBE points that settle a minimum, and its search for lower states, in the DFT code (97 atoms): 63 s on one H100."]}